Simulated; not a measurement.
{"series": "Ti(CH3)Cl3* → TiCl3* + CH3* on C54-TiSi₂(111)", "what_changes": "the layer that covers the face", "about": "These values are gathered from the members' own records, and the series may have further members that aren't given here. A pair of members is compared in the methods that have both. The methods disagree on it if two put it in opposite orders, each by more than any stated margin, and it's otherwise too close to tell if one is within that margin. Signs are counted likewise. A percentage is null where the mean size is within the margin. Agreement between methods doesn't show that they're right.", "quantities": [{"quantity": "the top above the free molecule, in eV", "methods_and_checks": ["Plane-wave PAW DFT. rev-vdW-DF2 made the structures and vibrations, from starts that learned potentials proposed, and r²SCAN+rVV10, optB88-vdW and RPBE are single points on those structures. optB88-vdW is close kin to rev-vdW-DF2, so their agreement shows little. RPBE has no dispersion, so it binds large fragments too weakly, to the slab and to each other. A star marks what is adsorbed. Energies are electronic, with no zero-point energy unless they say so. PET-MAD ran with D3 dispersion. A covered cell keeps its whole layer, and no barrier to getting through that is counted. Against 15 barriers of small molecules on Ru, Rh, Ir and NiAl, derived from measurements (three are those of functionals that match molecular beams, one of them RPBE), the mean absolute error was 0.41 eV (46% of the mean size) in rev-vdW-DF2, 0.50 (55%) in r²SCAN+rVV10, 0.35 (39%) in optB88-vdW and 0.16 (18%) in RPBE. On average rev-vdW-DF2 put the 7 from the gas 0.56 eV (77%) too low, the 5 splittings on the surface 0.29 eV (31%) too low and the 3 recombinations 0.28 eV (22%) too high. In rev-vdW-DF2, 29 differences between them of over 0.2 eV (0.87 on average) were 58% off, and 86% had the right sign. So rev-vdW-DF2 missed our pass mark (0.2 eV and 25%, with differences under 50% off and 85% right in sign). RPBE met it. Trends between faces are barely tested. No measured case had a halogen, a precursor or a large ligand, or was on Mo or a silicide. That check is of clean faces. Among spectators only two values were checked, water's binding among O on Ru and CO's barrier to burning among O on Rh (with 0.44 of a layer, against the measured 0.5), and the mean absolute error was 0.18 eV (20% of the mean size) in rev-vdW-DF2, 0.33 (37%) in r²SCAN+rVV10, 0.18 (21%) in optB88-vdW and 0.27 (30%) in RPBE. These are too few for a pass."], "members": [{"member": "none", "rev-vdW-DF2": -0.95, "r²SCAN+rVV10": -0.93, "optB88-vdW": -0.94, "RPBE": 0.51}, {"member": "N(CH3)2*, 5 in the cell, or 3.7 a nm²", "note": "Its own record lists doubts.", "rev-vdW-DF2": 0.24, "r²SCAN+rVV10": 0.01, "optB88-vdW": 0.01, "RPBE": 1.09}, {"member": "I*, 8 in the cell, or 5.9 a nm²", "note": "On the lowest proposed path DFT couldn't converge this step's saddle, so the barrier is only an estimate, which may be too high or too low. Its own record lists doubts. ", "optB88-vdW": -0.12, "RPBE": 1.25}, {"member": "CH3*, 12 in the cell, or 8.8 a nm²", "note": "On the lowest proposed path DFT couldn't converge this step's saddle, so the barrier is only an estimate, which may be too high or too low. Its own record lists doubts. ", "rev-vdW-DF2": 1.92, "r²SCAN+rVV10": 1.69, "optB88-vdW": 1.88, "RPBE": 3.62}, {"member": "Si*, 12 in the cell, or 8.8 a nm²", "note": "Its own record lists doubts.", "rev-vdW-DF2": -0.27, "r²SCAN+rVV10": -0.25, "optB88-vdW": -0.34, "RPBE": 0.89}, {"member": "Cl*, 14 in the cell, or 10.3 a nm²", "note": "Its own record lists doubts. ", "r²SCAN+rVV10": 0.73, "optB88-vdW": 0.53, "RPBE": 1.52}, {"member": "H*, 24 in the cell, or 17.6 a nm²", "note": "On the lowest proposed path DFT couldn't converge this step's saddle, so the barrier is only an estimate, which may be too high or too low. Its own record lists doubts. ", "r²SCAN+rVV10": 0.0, "optB88-vdW": 0.16, "RPBE": 1.85}, {"member": "Ti*, 24 in the cell, or 17.6 a nm²", "note": "Its own record lists doubts.", "rev-vdW-DF2": -4.79, "r²SCAN+rVV10": -4.92, "optB88-vdW": -4.78, "RPBE": -2.94}]}]}